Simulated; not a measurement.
{"formula": "Ni3Sb", "space_group": "Fm-3m", "property": "Mössbauer parameters", "of": {"nucleus": "121Sb"}, "method": {"name": "r²SCAN", "program": "dft", "known_error": "In our tests its isomer shifts missed 16 measured ones by 0.5 mm/s on average, and its quadrupole couplings missed 83 measured ones of various elements, three of them Sb's, by 10% in the median."}, "notes": ["The parameters are for atoms at rest. Velocities are for the γ ray of 37.13 keV.", "The isomer shift is against InSb, from the density at the nucleus by a straight line that is fitted to the measured shifts of 16 sites. In our tests that line put InSb itself at +0.47 mm/s, and not at zero. How well it ranks similar crystals hasn't been tested.", "The values leave out spin–orbit coupling.", "The remaining notes are on the crystal's structure and ground state.", "A real form can lie above another if it is made at high pressure or temperature. DFT can also misrank two forms, as r²SCAN puts rutile above anatase, and hcp Co above bcc."], "caution": "The crystal's structure or ground state is in some doubt; see the notes after the results.", "structure": {"cell": {"a": 5.865}, "sites": [["Ni", "4a", 0, 0, 0], ["Ni", "8c", 0.25, 0.25, 0.25], ["Sb", "4b", 0.5, 0.5, 0.5]], "relaxed_in": "r²SCAN", "starting_structure": "a calculated one from the Materials Project"}, "values": {"sites": {"Sb": {"isomer_shift_mm_per_s": 3.57, "quadrupole_coupling_mm_per_s": 0}}}, "ground_state": {"method": "r²SCAN", "program": "dft", "energy_above_hull_meV_per_atom": 68, "magnetic_order": "none"}, "notes_on_the_results": {"notes": ["By Löwdin's projections, Sb's valence shell holds 1.55 s and 3.76 p electrons. These counts move charge from anions to cations, so they compare only between sites with like neighbours, and to about 0.03 electron. In a few test crystals an s electron was worth about −19 mm/s of shift, and a p electron +1.", "The remaining notes are on the crystal's structure and ground state.", "Another structure of this formula, one built by analogy with a form of Pt₃Sb, in space group I4/mmm, lies 48 meV per atom below the crystal."]}, "run_times": {"this_property": ["r²SCAN single point with electric field gradients, 2 runs (4 atoms): 15 s (20×20×20 k-mesh) and 23 s (27×27×27 k-mesh) on 4 vCPUs (AMD EPYC).", "r²SCAN single point (4 atoms, 16×16×16 k-mesh): 9 s on 4 vCPUs (AMD EPYC).", "Together these used 3.1 vCPU-minutes."]}}